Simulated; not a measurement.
{"property": "capture of carriers at a defect's level", "host": "bixbyite Y₂O₃", "formula": "Y2O3", "space_group": "Ia-3", "defect": "a vacancy of O", "symbol": "v_O", "level": "(+1/0)", "series": ["Capture at the levels of v_O in bixbyite Y₂O₃", "Capture at the (+1/0) level of v_O in bixbyite Y₂O₃, alone and with a neighbouring defect", "Capture at the (+1/0) level of defects on a site of O in bixbyite Y₂O₃", "Capture at the (+1/0) level of a vacancy on an anion's site, in several hosts"], "method": "Every value is calculated by DFT, and not measured, in our plane-wave PAW DFT code. Each is under its method's name: the screened hybrid HSE06; DD-r²SCAN, which is r²SCAN with a share of 1/ε∞ = 0.267 of unscreened exact exchange; the middle-range hybrid HISS; or plain r²SCAN, whose gap is too narrow. The cell has 160 sites, on r²SCAN's lattice, with one mean-value k-point and smooth cutoffs centred on 510 eV (HSE06 and HISS) and 540 eV (DD-r²SCAN and r²SCAN). Each charge's start came from a search of many sites, shapes and spins in r²SCAN and HSE06, on an earlier build. HSE06 relaxed those starts. To find two states that a downhill path joins, one charge's structure is then given the other charge and relaxed. Each method relaxed both states at those spins, and followed each along the line through the minima, with closed shells kept unpolarised. Lower electronic states were searched for at both minima's structures, and not at the other points. The points take a looser SCF tolerance than the default, which moved a test's energy by under 0.2 meV. Where the carrier leaves its orbital on the defect, the difference of the two curves is extended as a straight line. Levels have Kumagai and Oba's correction (Phys. Rev. B 89, 195205), and count from that method's own band edges. The ions beyond the cell are added, as a second vibration that a point charge displaces, to the relaxation energies, Huang–Rhys factors, light, barriers and cross-sections. Cross-sections follow Alkauskas, Yan and Van de Walle (Phys. Rev. B 90, 075202), on each method's anharmonic curves. All take HSE06's electron–phonon coupling with the bands within 26 meV of the edge, uncorrected for the cell's charge, and a point charge's Sommerfeld factor at HSE06's harmonic mean mass. That analysis is by our own code. There is no spin–orbit coupling, dispersion term, vibrational entropy or narrowing of the gap by vibrations.", "lab_check": {"result": "This kind missed most of the marks that were set before it was compared with measurements. Only its levels passed. The figures are HSE06's, mostly for Si, Ge and GaN, and no gate oxide or silicon nitride was checked.", "levels": "Passed in HSE06 and DD-r²SCAN, and missed in the other two. 55 of 57 were found, and missed by 0.13 eV on average (10% of the gap), and by up to 0.67. DD-r²SCAN's missed by 0.13, HISS's by 0.18 and r²SCAN's by 0.28. Differences within a host missed by 0.14 eV, which is 90% of their mean size, though those over 0.2 eV had the right sign in 93% of pairs. The only three in oxides (Ga₂O₃ and ZnO) were all about 0.4 eV too shallow (34 to 71% of their depth). HSE06's gaps of GaN and AlN are 8% too narrow, and the other hybrids' 5 to 16% too wide. Oxides' gaps may be further off.", "relaxation_energies": "Missed. 20 were too large by 0.17 eV on average (53% of the measured mean), as an offset and not a factor, and the other hybrids' were larger still. In GaN about 0.07 eV of that comes from how the measured ones are defined. Changes within a host were good to 28%, and those over 0.1 eV had the right sign in 96% of pairs. Ten phonon energies were 37% too low, largely as they leave out the ions beyond the cell.", "light": "Missed. All 16 energies were too low, by 0.45 eV on average (17%; DD-r²SCAN's missed by 12% and HISS's by 11%) and by up to 1.3 in ZnO, though changes over 0.2 eV within a host all had the right sign. Ten widths in GaN were within 11% on average, but their order was unreliable.", "cross_sections": "Missed badly. 30 of 44 got a value. The 16 that release under three times their relaxation energy were off by a median factor of 10, and by up to 10⁵. The other 14 were off by a median factor of about 6,000, and by up to 10¹⁰ or more, nearly all too low, as were all 7 at attractive centres.", "barriers": "Missed. The cross-sections' own had a value for only 11, which missed by 0.02 eV on average, or as much as their size. Of the 16 classical barriers on the curves, 8 were under 0.1 eV, and the rest were 0.12 to 2.3 eV. So a high barrier or a small cross-section here doesn't show that the real capture is slow."}, "known_error": "A random sample, of 69 levels of 25 defects, was repeated in HSE06 in a cell about twice as large, at one k-point. In gaps over 2 eV the levels moved by 0.3% of the gap on average, the relaxation energies by 1.5% of their mean and the barriers by 5% of theirs. In narrower gaps those were 1.3%, 7% and 27%, the last mostly in a few cases. Cross-sections typically moved under twofold, but at worst by over 10⁵ (in Ge). By the later, fuller set of those repeats, about one in nine distances between the minima, and one in seven Huang–Rhys factors, moved by 10% or more. Searching 26 crossings in all coordinates changed their barriers by about 20% of their mean, and lowered 5 by over 0.1 eV. In a small cell, VASP's HSE06 repeated 172 sums of the two relaxation energies to 0.3% of their mean in the wider gaps, and to 0.5% in the narrower. In one more it ended in another electronic state, and was 55% higher. A barrier that rests on an extended curve is rough. Searching 61 defects again, with three times the random moves, found a lower state at 7 of their 183 stable charges (4%).", "definitions": "Q is the mass-weighted distance along the straight line from the higher charge's minimum (x = 0) to the lower's (x = 1). A charge's relaxation energy is its energy at the other's structure above its own minimum. Its phonon energy is from the cell's curvature along Q about that minimum, and its Huang–Rhys factor counts the phonons in its relaxation. A barrier on the curves is the least classical energy at which the two states meet, with the carrier at its band's edge. Tunnelling or a crossing off the line can make a real activation energy far lower, and a repulsive centre's field adds to it. Marcus's is (released − λ)²/4λ, for the mean relaxation energy λ, where the two are within twofold. A capture is inverted if it releases more than the final charge's relaxation energy. Light's energies are vertical ones, between the level and that band's edge. They're given where they lie in the gap and both charges keep the carrier on the defect, and don't show that it glows. A width is at half height, for a Gaussian. It takes one vibration along the line for all those in the cell, and so is narrower than they would give wherever soft and stiff ones both take part. A cross-section is for direct capture by many phonons alone, into one final structure, and is the coefficient over √(3kT/m), with the density-of-states mass. It leaves out capture through excited or hydrogen-like states, other vibrations, Auger capture and light, so a real one can be far larger. The carrier is taken to be in its band, though many oxides trap holes by themselves. A host's atom between the sites, with an empty site beside it, has sometimes just swung aside by about 1 Å, with its bonds whole. A small v is a vacancy.", "notes_with_values_in_HSE06_unless_they_name_another_method": ["In this host HSE06 traps a hole with no defect, about 0.13 eV from its band's edge. So a defect binds one only by as much as its level is deeper than that."], "band_gap_eV": {"HSE06": 5.66, "DD-r²SCAN": 6.82, "HISS": 6.42, "r²SCAN": 4.67}, "level_above_valence_band_eV": {"HSE06": 4.18, "DD-r²SCAN": 4.95, "HISS": 4.82, "r²SCAN": 3.47}, "distance_between_the_minima_u½Å": {"HSE06": 1.74, "DD-r²SCAN": 1.72, "HISS": 1.75, "r²SCAN": 1.66}, "longest_move_of_an_atom_Å": {"HSE06": 0.08, "DD-r²SCAN": 0.08, "HISS": 0.08, "r²SCAN": 0.08}, "part_of_each_relaxation_energy_from_ions_beyond_the_cell_eV": 0.29, "states": [{"charge": 1, "net_spin_μB": 1, "structure_in_HSE06": "A 4-fold site of O is empty.", "relaxation_energy_eV": {"HSE06": 0.79, "DD-r²SCAN": 0.81, "HISS": 0.83, "r²SCAN": 0.73}, "phonon_energy_meV": {"HSE06": 37, "DD-r²SCAN": 38, "HISS": 38, "r²SCAN": 37}, "Huang_Rhys_factor": {"HSE06": 17.0, "DD-r²SCAN": 17.0, "HISS": 18.0, "r²SCAN": 16.0}}, {"charge": 0, "net_spin_μB": 0, "structure_in_HSE06": "A 4-fold site of O is empty.", "relaxation_energy_eV": {"HSE06": 0.76, "DD-r²SCAN": 0.79, "HISS": 0.8, "r²SCAN": 0.7}, "phonon_energy_meV": {"HSE06": 36, "DD-r²SCAN": 38, "HISS": 38, "r²SCAN": 36}, "Huang_Rhys_factor": {"HSE06": 17.0, "DD-r²SCAN": 17.0, "HISS": 18.0, "r²SCAN": 15.0}}], "electron_capture": {"reaction": "v_O(+1) + e⁻ → v_O(0)", "centre": "attractive", "energy_released_eV": {"HSE06": 1.48, "DD-r²SCAN": 1.86, "HISS": 1.6, "r²SCAN": 1.2}, "barrier_on_the_curves_eV": {"HSE06": 0.19, "DD-r²SCAN": 0.42, "HISS": 0.22, "r²SCAN": 0.1}, "Marcus's_barrier_eV": {"HSE06": 0.16, "DD-r²SCAN": 0.36, "HISS": 0.19, "r²SCAN": 0.08}, "emitted_light_eV": {"HSE06": 0.72, "DD-r²SCAN": 1.08, "HISS": 0.8, "r²SCAN": 0.5}, "its_width_at_0_K_eV": {"HSE06": 0.46, "DD-r²SCAN": 0.47, "HISS": 0.47}, "absorbed_light_that_frees_the_carrier_eV": {"HSE06": 2.26, "DD-r²SCAN": 2.67, "HISS": 2.43, "r²SCAN": 1.93}, "doubts_on_the_cross_section": "An attractive centre often captures much faster through its hydrogen-like states.", "direct_multiphonon_cross_section_at_300_K_cm²": {"HSE06": 9.4e-15, "DD-r²SCAN": 1.1e-16, "HISS": 4.6e-15, "r²SCAN": 6.3e-14}, "its_range_among_the_hybrids_in_decades": 1.9, "in_HSE06": {"coupling_eV_per_u½Å": 0.087, "coupling_taken_at": "v_O(0)", "Sommerfeld_factor_at_300_K": 9.2, "coefficient_at_300_K_cm³_per_s": 1.5e-07, "cross_section_cm²": {"150 K": 8.9e-15, "450 K": 1.3e-14}, "its_activation_energy_near_300_K_eV": 0.02}}, "hole_capture": {"reaction": "v_O(0) + h⁺ → v_O(+1)", "centre": "neutral", "energy_released_eV": {"HSE06": 4.18, "DD-r²SCAN": 4.95, "HISS": 4.82, "r²SCAN": 3.47}, "barrier_on_the_curves_eV": {"HSE06": "over 2.5", "DD-r²SCAN": "over 2.5", "HISS": "over 2.5", "r²SCAN": "over 2.5"}, "Marcus's_barrier_eV": {"HSE06": "over 2.5", "DD-r²SCAN": "over 2.5", "HISS": "over 2.5", "r²SCAN": "over 2.5"}, "emitted_light_eV": {"HSE06": 3.4, "DD-r²SCAN": 4.15, "HISS": 3.99, "r²SCAN": 2.74}, "its_width_at_0_K_eV": {"HSE06": 0.47, "DD-r²SCAN": 0.48, "HISS": 0.48, "r²SCAN": 0.46}, "absorbed_light_that_frees_the_carrier_eV": {"HSE06": 4.94, "DD-r²SCAN": 5.74, "HISS": 5.62, "r²SCAN": 4.17}, "doubts_on_the_cross_section": "In HSE06 the capture releases over three times its relaxation energy, where one vibration gives far too little, and other routes usually take over. The coupling along the line is very weak, as it is where symmetry forbids it, so other vibrations, or a band just past the edge, may carry the capture.", "direct_multiphonon_cross_section_at_300_K_cm²": {"HSE06": "under 1e-24", "DD-r²SCAN": "under 1e-24", "HISS": "under 1e-24", "r²SCAN": "under 1e-24"}, "in_HSE06": {"coupling_eV_per_u½Å": 0.0035, "coupling_taken_at": "v_O(+1)", "Sommerfeld_factor_at_300_K": 1.0}}, "agreement_between_methods": {"the_level_lies": {"in the gap's upper half": "HSE06, DD-r²SCAN, HISS and r²SCAN"}, "the_lower_barrier_on_the_curves_is": {"the electron's": "HSE06, DD-r²SCAN, HISS and r²SCAN"}, "the_electron's_capture_is": {"inverted": "HSE06, DD-r²SCAN, HISS and r²SCAN"}, "the_hole's_capture_is": {"inverted": "HSE06, DD-r²SCAN, HISS and r²SCAN"}, "range_of_λ_among_the_hybrids_as_percent_of_its_mean": 5}, "atoms_in_HSE06": {"orbital_that_takes_the_carrier": "By Löwdin's projections at x = 0.5 and one k-point, which can make like atoms differ, it has 23% on Y2 (mostly d), 22% on Y1 (mostly s), 18% on Y3 (mostly d) and 14% on Y4 (mostly d), and 1% on the half of the atoms that is furthest from the defect.", "bonds_and_near_distances_that_change_most_Å_from_+1_to_0": ["Y2–Y1 4.254 → 4.110", "Y3–Y1 4.231 → 4.087", "Y1–Y4 3.716 → 3.600", "Y1–O7 2.219 → 2.312", "O9–Y3 2.168 → 2.246", "Y2–O6 2.185 → 2.258", "Y5–O5 2.366 → 2.297", "Y4–O8 2.160 → 2.220", "Y2–O3 2.293 → 2.341"], "shortest_distances_between_a_vacancy's_neighbours_Å": ["Y–Y 3.69 → 3.59 (3.52 in the perfect crystal)", "Y–Y 3.72 → 3.60 (3.53 in the perfect crystal)", "Y–Y 3.72 → 3.62 (3.53 in the perfect crystal)", "Y–Y 3.73 → 3.63 (3.52 in the perfect crystal)", "Y–Y 4.23 → 4.09 (4.00 in the perfect crystal)", "Y–Y 4.25 → 4.11 (4.02 in the perfect crystal)"], "columns": "atom | place at x = 0, in Å from the defect's middle | move to x = 1, in Å | moments at x = 0 and 1, in μB | Bader charges likewise", "nearest_atoms": ["Y1 | -1.22 1.70 -1.10 | 0.03 -0.06 0.04 | 0.22 0.00 | 2.10 2.02", "Y2 | -0.86 -1.47 1.72 | 0.00 0.04 -0.06 | 0.20 0.00 | 2.12 1.99", "Y3 | 1.59 -1.46 -1.09 | -0.06 0.05 0.03 | 0.18 0.00 | 2.14 2.07", "Y4 | 1.57 1.33 1.33 | -0.05 -0.04 -0.04 | 0.15 0.00 | 2.15 2.11", "O1 | 0.11 2.77 0.45 | 0.00 0.07 0.00 | 0.02 0.00 | -1.51 -1.51", "O2 | 0.45 -2.78 0.35 | 0.00 -0.06 -0.01 | 0.01 0.00 | -1.51 -1.51", "O3 | 0.42 0.09 2.81 | 0.02 0.01 0.06 | 0.02 0.00 | -1.51 -1.51", "O4 | 2.81 -0.33 0.45 | 0.03 -0.01 0.00 | 0.01 0.00 | -1.50 -1.50", "O5 | -2.29 0.01 -2.06 | -0.05 0.02 -0.05 | 0.02 0.00 | -1.50 -1.51", "O6 | 0.00 -2.77 3.24 | 0.02 0.00 0.00 | 0.01 0.00 | -1.48 -1.49", "O7 | -2.43 2.89 -2.53 | -0.01 0.01 -0.01 | 0.01 0.00 | -1.47 -1.49", "O8 | 2.55 2.44 2.90 | -0.01 0.00 -0.01 | 0.01 0.00 | -1.48 -1.48", "O9 | 3.00 -2.77 -2.10 | -0.01 0.00 0.00 | 0.01 0.00 | -1.47 -1.48", "Y5 | -3.82 1.27 -3.35 | 0.00 0.01 0.00 | 0.00 0.00 | 2.23 2.23"], "Bader_electrons_on_no_atom_in_the_whole_cell": [0.34, 0.62]}, "curves_in_HSE06": {"columns": "x | Q in u½Å | the cell's energy in eV above its own minimum, of v_O(+1) | of v_O(0). Brackets mark a point that the curve leaves out, as one charge's electrons are changing their state there or before it, and a dash one that wasn't obtained.", "points": ["-2.27 | -3.95 | 2.587 | (4.145)", "-1.67 | -2.90 | 1.400 | (2.954)", "-1.10 | -1.91 | 0.602 | 1.926", "-0.53 | -0.92 | 0.141 | 1.069", "0.00 | 0.00 | 0.000 | 0.466", "0.25 | 0.43 | 0.031 | 0.264", "0.50 | 0.87 | 0.124 | 0.118", "0.75 | 1.30 | 0.277 | 0.030", "1.00 | 1.74 | 0.492 | 0.000", "1.54 | 2.69 | 1.170 | 0.142", "2.12 | 3.68 | 2.189 | 0.603", "2.69 | 4.69 | 3.540 | 1.402", "3.30 | 5.74 | 5.294 | 2.602"]}, "repeats": {"HSE06_in_80_sites_at_one_k_point": {"level_above_valence_band_eV": 4.18, "distance_u½Å": 1.66, "relaxation_energies_eV": [0.78, 0.75], "barriers_eV": {"electron": 0.19, "hole": "over 2.5"}, "sum_of_that_cell's_own_two_relaxation_energies_at_those_structures_eV": {"HSE06 in our DFT code": 0.812, "HSE06 in VASP 6.6.1, at 600 eV": 0.811, "the RPA on HSE06's orbitals, in our DFT code, for which one k-point is rough, above all in a narrow gap": 0.856}}, "HSE06_in_320_sites_at_one_k_point": {"level_above_valence_band_eV": 4.19, "distance_u½Å": 1.84, "relaxation_energies_eV": [0.79, 0.76], "barriers_eV": {"electron": 0.19, "hole": "over 2.5"}, "cross_sections_at_300_K_cm²": {"electron": 9.7e-15, "hole": "under 1e-24"}}}, "host_crystal": {"primitive_cell_Å": ["5.3045 5.3045 5.3045", "5.3045 -5.3045 -5.3045", "-5.3045 5.3045 -5.3045"], "supercell_matrix": [[-1, 1, 0], [0, -1, 1], [1, 2, 1]], "nearest_image_Å": 15, "means_over_directions_in_r²SCAN": {"optical_permittivity": 3.75, "static_permittivity": 12.8, "mean_longitudinal_optical_phonon_meV": 74}, "masses_of_one_band_and_valley_in_HSE06": {"electron": {"density_of_states": 0.52, "harmonic_mean": 0.52}, "hole": {"density_of_states": 2.9, "harmonic_mean": 2.5}}}, "run_times": ["HSE06 relaxation and search for lower electronic states in our DFT code, 3 runs (159 atoms): 25 to 36 s each on one H200.", "HSE06 in our DFT code: both charges' relaxations, the points of both curves, and the searches for lower electronic states, 3 runs (79 to 319 atoms): 97 to 701 s each on one H200.", "HSE06 relaxation of the perfect supercell, and band edges in the primitive cell, in our DFT code, 3 runs (80 to 320 atoms): 16 to 24 s each on one H200.", "HSE06 electron–phonon couplings with the band edges in our DFT code, 2 runs (159 to 319 atoms): 239 to 1,135 s each on one H200.", "DD-r²SCAN in our DFT code: both charges' relaxations, the points of both curves, and the searches for lower electronic states (159 atoms): 325 s on one H200.", "DD-r²SCAN relaxation of the perfect supercell, and band edges in the primitive cell, in our DFT code (160 atoms): 20 s on one H200.", "HISS in our DFT code: both charges' relaxations, the points of both curves, and the searches for lower electronic states (159 atoms): 236 s on one H200.", "HISS relaxation of the perfect supercell, and band edges in the primitive cell, in our DFT code (160 atoms): 37 s on one H200.", "r²SCAN in our DFT code: both charges' relaxations, the points of both curves, and the searches for lower electronic states (159 atoms): 758 s on 32 vCPUs (AMD EPYC).", "r²SCAN relaxation of the perfect supercell, and band edges in the primitive cell, in our DFT code (160 atoms): 18 s on 32 vCPUs (AMD EPYC).", "two points in the RPA on HSE06's orbitals in our DFT code, in the small cell, 2 runs (79 atoms): 216 to 340 s each on one H200."]}